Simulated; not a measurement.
{"formula": "Mo3Ge", "space_group": "Pm-3n", "property": "Raman spectrum", "method": {"name": "harmonic modes at Γ, from force constants by perturbation theory in r²SCAN", "program": "The DFT code, with our own scripts for the modes and their symmetries", "known_error": "In our tests on 8 metals, half of 23 measured Raman lines were met within 2.1%, but three were 13 to 15% off."}, "notes": ["The lines' areas aren't calculated.", "The k-points can move a metal's low modes far: in our tests a denser mesh raised one by half in one metal, and made a large imaginary one real in another."], "caution": "Some of these results are doubtful; see the notes after them.", "values": {"lines_allowed_by_symmetry": 2, "strongest_line_cm-1": null, "strongest_line_percent_of_area": null, "strongest_line_efficiency_1e-9_per_cm_per_sr": null, "total_efficiency_1e-9_per_cm_per_sr": null, "lines": [{"frequency_cm-1": 199, "symmetry": "T2g", "kinetic_energy_and_motion": "Mo 100%"}, {"frequency_cm-1": 259, "symmetry": "Eg", "kinetic_energy_and_motion": "Mo 100%"}], "optical_modes_by_where_symmetry_allows_them": {"Raman": "Eg + T2g", "infrared": "2T1u", "neither Raman nor infrared": "A2g + T1g + 2T2u"}}, "structure": {"cell": {"a": 4.934}, "sites": [["Mo", "6c", 0.25, 0, 0.5], ["Ge", "2a", 0, 0, 0]], "relaxed_in": "r²SCAN", "starting_structure": "a calculated one from the Materials Project"}, "ground_state": {"method": "r²SCAN", "program": "dft", "energy_above_hull_meV_per_atom": 0, "magnetic_order": "none"}, "notes_on_the_results": {"notes": ["In r²SCAN the crystal has no gap, so any laser would be in resonance.", "A separate calculation of its harmonic spectrum, by frozen waves, found no imaginary mode at its own wavevectors."]}, "run_times": {"this_property": ["r²SCAN DFPT Γ-point phonons with their ground state (8 atoms, 686 k-points): 95 s on 16 vCPUs (AMD EPYC)."]}}